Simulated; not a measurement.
{"formula": "Y3PtAu2In3", "space_group": "P-62m", "property": "orbital make-up of the electronic states", "method": {"name": "r²SCAN, with Löwdin's projections of the states", "program": "our DFT code", "known_error": "In our tests on 61 crystals, our DFT code and VASP agreed within 0.05 eV on a centre and 1 point on a share nine times in ten, but another choice of orbitals often changes a share by 10 to 60% of itself, and typically moves a centre by 0.1 eV, or by 0.3 for an early metal's d and 0.7 for a metal's p."}, "notes": ["Our DFT code projects the states on free atoms' orbitals, made orthogonal by Löwdin's method, and our own script averages over energy, so counts and shares are approximate.", "A shell's centre is the mean energy of the middle 80% of its filled states, over all its element's atoms, and its marks are the means around their 10% and 90% points. Its count includes its share of the bonds, so a formally empty shell has one too.", "Energies are from the Fermi level, and states are counted down to −12 eV, or −17 for Y 4d, In 5s and In 5p. A shell may have gaps between its marks, so its centre is a mean and needn't be a level. Weight in a distant band can pull a mark far out, and the centre too.", "Densities of states are of both spins, and are converged to about 5%, except beside narrow peaks and in dips. Those at the Fermi level are averaged over about 0.1 eV, so beside a steep edge they take in its tail.", "The rest of the states lies in shells that aren't named, such as most elements' outer s, or in no orbital, as between the atoms. Most metals' empty p shells aren't projected on, so their neighbours' counts and shares take in part of that weight.", "The d shell of Y is wide enough to take in part of the neighbours' states, so its weight in the filled states and at the Fermi level can be too high.", "These states are calculated without spin–orbit coupling, which would split Au 5d, In 5p and Pt 5d."], "structure": {"cell": {"a": 7.673, "c": 3.957}, "sites": [["Y", "3f", 0.4019, 0, 0], ["Pt", "1a", 0, 0, 0], ["Au", "2d", "1/3", "2/3", 0.5], ["In", "3g", 0.7449, 0, 0.5]], "relaxed_in": "r²SCAN", "starting_structure": "a calculated one from the Open Quantum Materials Database"}, "values": {"filled_shells": {"Y 4d": {"electrons_per_atom": 2.1, "centre_eV": -2.43, "lower_mark_eV": -6.0, "upper_mark_eV": -0.3}, "Pt 5d": {"electrons_per_atom": 9.0, "centre_eV": -3.47, "lower_mark_eV": -4.7, "upper_mark_eV": -2.2}, "Au 5d": {"electrons_per_atom": 9.5, "centre_eV": -5.12, "lower_mark_eV": -5.6, "upper_mark_eV": -4.4}, "In 5s": {"electrons_per_atom": 1.2, "centre_eV": -5.96, "lower_mark_eV": -8.2, "upper_mark_eV": -2.0}, "In 5p": {"electrons_per_atom": 2.4, "centre_eV": -2.67, "lower_mark_eV": -6.2, "upper_mark_eV": -0.4}}, "states_at_the_fermi_level_per_eV_per_atom": 0.42, "mean_states_per_eV_per_atom_in_ranges_from_the_fermi_level": {"−1.5 to 0 eV": 0.54, "−0.3 to 0 eV": 0.56, "0 to 0.3 eV": 0.4, "0 to 1.5 eV": 0.43}, "shares_at_the_fermi_level_percent": {"Y 4d": 47, "In 5p": 29, "Pt 5d": 4, "Au 5d": 3, "In 5s": 2, "the rest": 15}, "states_at_the_fermi_level_per_eV_per_atom_of_its_element": {"Y 4d": 0.6, "Pt 5d": 0.14, "Au 5d": 0.057, "In 5s": 0.023, "In 5p": 0.37}}, "ground_state": {"method": "r²SCAN", "program": "our DFT code", "energy_above_hull_meV_per_atom": 0, "magnetic_order": "none"}, "notes_on_the_results": {"notes": ["Within 1.5 eV of the Fermi level the density of states, per eV and atom and averaged over about 0.1 eV, is highest (0.85) at −0.35 eV. It stays above half of that from −1.18 to −0.03 eV. Within 1.5 eV of the Fermi level it is lowest (0.26) at +0.60 eV."]}, "run_times": {"this_property": ["Our DFT code, r²SCAN single point with density of states (9 atoms, 324 k-points, 1,700-point k-mesh for the density of states): 30 s on 16 vCPUs (AMD EPYC)."]}}